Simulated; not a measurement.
{"formula": "W3Te4S2", "space_group": "P3m1", "property": "relaxed structure and formation energy", "method": {"name": "r²SCAN+rVV10", "program": "our DFT code", "known_error": "On layered crystals in our tests, it missed measured formation enthalpies by 0.08 eV per atom and volumes by 1.9% on average. Its competing phases and elements may have used any of our builds. Put on one zero, their energies agreed within 0.13 meV per atom in nine of ten, but about one magnetic run in fifty ended in another state."}, "notes": ["A learned potential took the relaxation's first steps, and DFT finished it. No distortion of lower symmetry was looked for, except any that an order of spins or orbitals brings, so the crystal may be unstable against one.", "The values with spin–orbit coupling rest on a further run, with no atom moved. All the others leave it out. In our tests on six compounds, our DFT code and VASP differed by 0.01 eV per atom on average in the coupling's effect on the formation energy.", "The hull is built from a list of measured and predicted phases of these elements, in the same method. Most of those were relaxed by a learned potential and then loosely by DFT, which in a few left the potential's cell as it was.", "In our tests the cohesive energies of 22 transition metals missed by 0.4 eV per atom on average, and a compound carries its elements' errors in proportion.", "A label such as W1 counts that element's sites, in the structure's order.", "The formation energy is relative to bcc W, trigonal Te and orthorhombic S₈."], "caution": "Some of these results are doubtful; see the notes after them.", "values": {"formation_energy_eV_per_atom": -0.27, "energy_above_hull_meV_per_atom": 112, "cohesive_energy_eV_per_atom": 4.87, "band_gap_eV": 0.0, "states_at_fermi_level_per_eV_per_atom": 0.05, "unenhanced_sommerfeld_coefficient_mJ_per_K2_per_mol_of_atoms": 0.13, "density_g_per_cm3": 8.82, "volume_Å3_per_atom": 23.54, "magnetic_order": "none", "formation_energy_with_spin_orbit_eV_per_atom": -0.242, "band_gap_with_spin_orbit_eV": 0.0, "states_at_fermi_level_with_spin_orbit_per_eV_per_atom": 0.07, "dimensions_of_bonding": 2, "is_polar": true, "nearest_neighbours_Å": {"W–S": 2.46, "W–Te": 2.7}, "neighbours": {"W1 and W3": "6 Te at 2.70 Å and 6 W at 3.40 Å [WTe₆ trigonal prism]", "W2": "6 S (3 at 2.46 and 3 at 2.47 Å) and 6 W at 3.40 Å [WS₆ trigonal prism]", "Te1, Te2, Te3 and Te4": "3 W at 2.70 Å", "S1 and S2": "3 W at 2.46 to 2.47 Å"}, "lowest_mixture_of_other_formulas": [{"formula": "WTe2", "space_group": "Pmn2_1", "share_of_atoms": 0.667, "formation_energy_eV_per_atom": -0.115, "structure_is_from": "the Materials Project"}, {"formula": "WS2", "space_group": "P6_3/mmc", "share_of_atoms": 0.333, "formation_energy_eV_per_atom": -0.916, "structure_is_from": "the Materials Project"}], "energy_above_that_mixture_meV_per_atom": 112}, "structure": {"cell": {"a": 3.399, "c": 21.181}, "sites": [["W", "1a", 0, 0, 0], ["W", "1a", 0, 0, 0.3441], ["W", "1b", "1/3", "2/3", 0.6578], ["Te", "1a", 0, 0, 0.5702], ["Te", "1a", 0, 0, 0.7455], ["Te", "1b", "1/3", "2/3", 0.0876], ["Te", "1b", "1/3", "2/3", 0.9123], ["S", "1b", "1/3", "2/3", 0.2737], ["S", "1b", "1/3", "2/3", 0.4146]], "relaxed_in": "r²SCAN+rVV10", "before_relaxation": {"source": "a calculated one from the Alexandria database", "space_group": "P3m1", "cell": {"a": 3.421, "c": 22.921}, "sites": [["W", "1a", 0, 0, 0], ["W", "1a", 0, 0, 0.3414], ["W", "1b", "1/3", "2/3", 0.6596], ["Te", "1a", 0, 0, 0.5779], ["Te", "1a", 0, 0, 0.7414], ["Te", "1b", "1/3", "2/3", 0.0818], ["Te", "1b", "1/3", "2/3", 0.9182], ["S", "1b", "1/3", "2/3", 0.276], ["S", "1b", "1/3", "2/3", 0.4068]]}}, "notes_on_the_results": {"notes": ["The states at the Fermi level are averaged over about 0.1 eV. Its bands overlap so little that this average may be what gives it most of them, so they and the Sommerfeld coefficient are only rough.", "Through their 6 Te, W1 and W3 each share edges with 6 W. Through its 6 S, W2 shares edges with 6 W.", "The strongest bonds, judged by their lengths, form layers, and the shortest contact between those is Te–S at 3.84 Å.", "Another structure of this formula, one from the Materials Project in space group P-6m2, lies 1 meV per atom above the crystal, which counts as a tie, and has nearly the same volume.", "No lower state came from starting with parallel spins.", "Any gap is under 0.05 eV, as the valence and conduction bands touch or nearly do. They are at most 0.01 eV apart.", "With spin–orbit coupling it has no gap, as the valence and conduction bands touch. Without it there is none, as they touch.", "Its bands, in r²SCAN+rVV10, touch or overlap only slightly, and that functional can close a real gap."]}, "run_times": {"relaxation_and_ground_state": ["The learned potential PET-MAD, first guess at the structure, which DFT may not use (9 atoms): 14 s on 4 vCPUs (AMD EPYC).", "Our DFT code, r²SCAN+rVV10 single point, 5 runs (9 atoms): from 11 s (225 k-points, light settings) to 31 s (225 k-points, spin-polarised, light settings) on 4 vCPUs (Intel Xeon), summing to 1.9 min.", "Our DFT code, r²SCAN+rVV10 relaxation, 3 runs (9 atoms): from 7 s (144 k-points, 7 steps) to 17 s (450 k-points, 2 steps) on 16 vCPUs, summing to 38 s.", "Our DFT code, r²SCAN+rVV10 single point with band energies, 2 runs (9 atoms, 144 k-points): 6 s (bands at 102 k-points) and 36 s (bands at 351 k-points) on 16 vCPUs.", "Our DFT code, r²SCAN+rVV10 single point with band energies, 3 runs (9 atoms, 144 k-points): from 13 s (bands at 22 k-points) to 21 s (bands at 20 k-points) on 4 vCPUs (Intel Xeon), summing to 48 s.", "Our DFT code, r²SCAN+rVV10 single point with density of states (9 atoms, 144 k-points, 1,152-point k-mesh for the density of states): 21 s on 16 vCPUs (Intel Xeon).", "Our DFT code, r²SCAN+rVV10+SOC single point with density of states (9 atoms, 144 k-points, 1,152-point k-mesh for the density of states): 1.8 min on 16 vCPUs (Intel Xeon).", "Our DFT code, r²SCAN+rVV10+SOC single point with band energies, 2 runs (9 atoms, 144 k-points): 21 s (bands at 10 k-points) and 47 s (with a search for the band edges over many further k-points) on 16 vCPUs (Intel Xeon).", "Together these used 85 vCPU-minutes."]}}